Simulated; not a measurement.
{"formula": "SrPuO4", "space_group": "C2/m", "property": "dielectric response", "method": {"name": "r²SCAN finite displacements for the vibrations and the Born charges, by forces and Berry phases, and HSE06 perturbation theory for the electronic permittivity, at 0 K, in its magnetic order", "program": "dft", "known_error": "In our tests of this method on magnetic insulators in which HSE06 gave a value, most of them with a U, the electronic permittivity was typically 5% from the measured one (12 crystals, whose mean errors reached 10%), and the static one typically 7% (15, many measured at room temperature, whose mean errors reached 21%)."}, "notes": ["Perturbation theory here doesn't take r²SCAN with spin, so the electronic permittivity is HSE06's, on the same structure.", "The indices and the reflectance, at normal incidence, hold well below the gap and above the vibrations, and the polarisability is by Clausius and Mossotti's relation. A single permittivity is a mean over directions, and the single index and the reflectance follow from the mean electronic permittivity. The principal indices are listed lowest first, and the birefringence is their spread.", "Tensors have x along a and y in the plane of a and b, and a Born tensor is that of the atom at its site's listed position, with a row for each direction of the field. An element's sites are numbered in the structure's order.", "The listed frequencies are harmonic, at Γ and transverse, with each degenerate set given once. Stability away from Γ wasn't calculated.", "The values leave out spin–orbit coupling.", "The remaining notes are on the crystal's structure and ground state.", "A partly filled 5f shell has several states in r²SCAN, and a calculation can end in one that is up to 0.1 eV per atom above the lowest, with another gap and another ranking of the magnetic orders. An order of the 5f electrons can distort a crystal far more here than it really does: in our tests it strained a cubic one by 3.5%.", "r²SCAN puts the filled 5f levels of plutonium too high and the empty ones too low, so the real gap may be much wider than r²SCAN's, as it was by 1.5 to 2 eV in our tests of three dioxides.", "r²SCAN can choose the wrong magnetic order, or give one to a crystal that really has none."], "caution": "Some of these results are doubtful; see the notes after them.", "structure": {"cell": {"a": 7.053, "b": 3.824, "c": 6.489, "beta": 111.03}, "sites": [["Sr", "2a", 0, 0, 0], ["Pu", "2d", 0, 0.5, 0.5], ["O", "4i", 0.1384, 0, 0.4263], ["O", "4i", 0.3852, 0, 0.1794]], "relaxed_in": "r²SCAN", "starting_structure": "a calculated one from the Materials Project"}, "values": {"static_permittivity": 14.5, "electronic_permittivity": 6.05, "ionic_permittivity": 8.49, "refractive_index": 2.46, "principal_refractive_indices": [2.164, 2.374, 2.8], "birefringence": 0.636, "reflectance_below_the_gap": 0.178, "electronic_polarisability_Å3_per_formula_unit": 12.2, "static_permittivity_tensor": [[10.6, 0, -0.3], [0, 20.3, 0], [-0.3, 0, 12.7]], "electronic_permittivity_tensor": [[5.63, 0, -0.06], [0, 7.84, 0], [-0.06, 0, 4.69]], "born_charges_e": [{"site": "Sr", "mean": 2.78, "tensor": [[2.3, 0, -0.19], [0, 2.22, 0], [-0.09, 0, 3.81]]}, {"site": "Pu", "mean": 5.55, "tensor": [[4.4, 0, 0.21], [0, 7.27, 0], [0.03, 0, 4.98]]}, {"site": "O1", "mean": -2.23, "tensor": [[-2.29, 0, 0.11], [0, -3.56, 0], [0.08, 0, -0.84]]}, {"site": "O2", "mean": -1.93, "tensor": [[-1.06, 0, -0.12], [0, -1.18, 0], [-0.05, 0, -3.56]]}], "infrared_active_frequencies_cm-1": [131, 134, 182, 312, 342, 355, 379, 383, 566], "permittivity_that_each_adds": [0.18, 0.0, 1.59, 4.08, 0.96, 0.32, 0.08, 0.23, 1.04], "other_optical_frequencies_cm-1": [311, 335, 348, 478, 502, 653], "highest_polar_longitudinal_frequency_cm-1": 742}, "ground_state": {"method": "r²SCAN", "program": "dft", "energy_above_hull_meV_per_atom": 68, "magnetic_order": "ferromagnetic", "kind_of_order_is_decided_in_this_method": false}, "notes_on_the_results": {"notes": ["Of the 8.49 that the ions add to the mean permittivity, 4.08 comes from the vibration at 312 cm⁻¹ (kinetic energy 85% O and 11% Pu), 1.59 from that at 182 cm⁻¹ (77% Sr and 15% Pu) and 1.04 from that at 566 cm⁻¹ (86% O and 14% Pu). The lowest vibration that adds 0.1 or more is at 131 cm⁻¹ (72% Sr and 26% Pu), and adds 0.18. The polar vibrations' mean frequency, weighted by what each adds and taken over inverse squares, is 270 cm⁻¹.", "The lowest optical vibration's kinetic energy is 72% Sr and 26% Pu, and the highest one's 100% O.", "Where the gap without exact exchange is narrow or closed, as it is here, HSE06's electronic permittivity can be far off.", "The structure's symmetry forbids piezoelectricity.", "A comparison in PBEsol, with a U of 4 eV on Pu, on the crystal relaxed again, gave no result. In PBEsol+U the crystal has no gap, so it screens a steady field completely. That relaxation, and any run in PBEsol with phonons or Berry phases, count in this record's times, but not in its values.", "The remaining notes are on the crystal's structure and ground state.", "The crystal's relaxation began in space group R-3m with 6 atoms in the primitive cell, and didn't keep that symmetry.", "The crystal lies 68 meV per atom above another structure of this formula, one built by analogy with a form of BaNpO₄, in space group Pbcm.", "The ground state's moments on plutonium are the spins alone, without the orbital moments that spin–orbit coupling brings. The real moments on plutonium, and their order, may be quite different, or they may vanish.", "The magnetic order is undecided, since the lowest states are too close to rank with confidence."]}, "run_times": {"this_property": ["r²SCAN finite-difference Γ-point phonons with their ground state (6 atoms, 500 k-points, spin-polarised): 4.1 min on 16 vCPUs (AMD EPYC).", "r²SCAN single point with Berry-phase polarisation, 13 runs (6 atoms, 10×10×10 k-mesh, spin-polarised): 44 s to 1.7 min each on 16 vCPUs (AMD EPYC), summing to 14 min.", "HSE06 single point (6 atoms, 98 k-points, spin-polarised): 3.0 min on 16 vCPUs (AMD EPYC).", "HSE06 DFPT permittivity and Born charges with their ground state (6 atoms, 98 k-points, spin-polarised): 12 min on 16 vCPUs (AMD EPYC).", "PBEsol+U single point, 4 runs (6 atoms, spin-polarised): from 6 s (64 k-points, light settings) to 10 s (108 k-points) on 4 vCPUs (AMD EPYC), summing to 31 s.", "PBEsol+U search for the lowest filling of the orbitals, 2 runs (6 atoms, 30 k-points, spin-polarised, light settings): 4 to 14 s each on 4 vCPUs (AMD EPYC).", "PBEsol+U relaxation, 3 runs (6 atoms, spin-polarised): from 53 s (500 k-points, 7 steps) to 2.6 min (1,183 k-points, 9 steps) on 16 vCPUs (AMD EPYC), summing to 4.5 min.", "PBEsol+U single point with band energies, 3 runs (6 atoms, 1,183 k-points, spin-polarised): from 13 s (bands at 15 k-points) to 32 s (bands at 727 k-points) on 16 vCPUs (AMD EPYC), summing to 71 s.", "Together these used 11 vCPU-hours."]}}